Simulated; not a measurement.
{"material": "amorphous SiO₂/largely crystalline HfO₂ with an oxide layer of 50% Dy and 50% In, at 3.6×10¹⁴ cations/cm²", "family": "thinner and thicker dipole layers between amorphous silica and largely crystalline hafnia", "design": {"dopant": "Dy", "codopant": "In", "share": 50, "cations": 4}, "added_cations_1e14_per_cm2": {"Dy": 1.81, "In": 1.81}, "method": "Learned potentials made this structure. NEP89 quenched the two films, and PET-MAD relaxed them, and then, with every mass set to 25 u, melted the middle of the stack at 5000 K, held it at 3200 K for 4.5 ps, cooled it to 1400 K in 9 ps and then to 100 K, and relaxed it. r²SCAN in our DFT code at 500 eV (PAW, Γ point, dipole correction) then relaxed it for up to 12 steps, towards 0.12 eV/Å. Atoms tagged 0 stayed where the potentials put them, and those tagged 2 moved as one body. The undoped stacks' and crystalline oxides' values were calculated beforehand in our DFT code, with the same PAW files. A threshold shift is the vacuum step of a blank, which is the same stack with a layer of HfO₂, less this stack's. The learned potential is poor for open 4f shells, so it melted Y in place of Dy, and only the DFT relaxation tells the two apart. There Dy is trivalent, with its 4f electrons held in the core, so their levels are left out of the gap. The blank's layer has as many cations as this one. What HSE06 adds to the blank is taken from a blank with eight. No cell was tested for whether bonds still join the silica to the hafnia.", "check_against_measurements": "At this dose the method failed its check. With La, Al and Y, mean shifts from the blank were 0.165 V off, where predicting no shift gives 0.166, though the three came out in the measured order. From the stack with no layer, which wasn't the check's zero, they were 0.05 V off. The measured values were interpolated or scaled from other doses, and the other elements and quantities are unchecked at this one. Measured with Dy alone, in other stacks: about −0.25 V from a 1 nm cap, of which an unknown share reached the interface (Van Elshocht et al., Journal of Vacuum Science and Technology B 27, 209, 2009). No measured shift was compared for In.", "limits": "There is no silicon channel, gate metal or fixed charge, and the layer was put at the interface by hand. The potentials have no explicit long-range electrostatics. PET-MAD's energies favour large dipoles more than r²SCAN's do, so it probably exaggerates differences between layers. The slab's free faces can set its gap. The melt's height is fixed by an assumed volume for each oxide, which the added thickness mostly repeats.", "note": "This is one small glass. Its step scatters from glass to glass by 0.6 to 1.2 V, depending on the layer, so only the mean of many is a prediction. A state's shares are as our DFT code divides it among the atoms, and another division would give other shares.", "caution": "Some of these results are doubtful; see the notes after them.", "zero_of_the_shifts": "The blank only adds HfO₂ to HfO₂, which should shift nothing, yet its vacuum step lies 0.21 ± 0.05 V from that of the stack with no layer, for an unknown cause. So the zero of these shifts is unsure by about that much, and those from the blank were mostly more negative than the measured ones. This layer's mean shift is negative from the blank and positive from the stack with no layer, so the calculation doesn't show which way it moves a threshold.", "threshold_shift_of_all_cells_V": {"mean": -0.118, "standard_error": 0.064, "cells": 128, "mean_from_the_stack_with_no_layer": 0.095}, "r2SCAN": {"vacuum_step_hafnia_less_silica_eV": -1.193, "slab_gap_eV": 1.928, "highest_filled_state_shares": {"O": 0.95, "Si": 0.0, "Hf": 0.05, "Dy": 0.0, "In": 0.0}, "lowest_empty_state_shares": {"O": 0.4, "Si": 0.02, "Hf": 0.03, "Dy": 0.01, "In": 0.55}, "threshold_shift_V": -0.422, "largest_force_left_eV_per_angstrom": 1.494, "dopants": {"Dy": {"effective_coordination_number": 5.75, "oxygen_bond_angstrom": 2.274, "share_of_its_oxygens_on_Si": 0.69, "share_of_its_oxygens_on_Hf": 0.54}, "In": {"effective_coordination_number": 4.3, "oxygen_bond_angstrom": 2.123, "share_of_its_oxygens_on_Si": 0.44, "share_of_its_oxygens_on_Hf": 0.67}}, "Si_O_Si_bridges": 42, "oxygens_on_one_Si": 12, "O_O_bonds": 0}, "structure_from_the_learned_potentials": {"cell_angstrom": [10.5, 10.5, 28.0], "elements": "O O Si O O O O Si O O O Si O O O Si O Si Si O O O O O O O Si O Si Si O O O Si O O Si O Si O Si O O O O Si O O Si O Si O O O O Si O O Si O O Si Si O O Si Si O Si Si O O O O Hf O O O O O O O O O Hf Hf O Hf Hf O O Hf O Hf O O O Hf O Hf Hf O O O O O O Hf Hf O O O Hf Hf O O Hf O Hf O O Hf O O O Hf O O O O Hf Hf O Hf O O O Hf O O O O Hf Hf O O O O Dy O In O Dy In", "tags": "1000100110000110010010110010011010101111100110011111001110000100111100112212111222122212111221121121212122212211121212112222122111122211211121211111111111", "positions_angstrom": [[6.296, 9.114, 10.049], [10.329, 9.98, 5.612], [3.38, 1.358, 6.315], [6.757, 5.049, 8.508], [1.985, 5.613, 12.159], [6.169, 8.656, 5.811], [4.841, 9.188, 7.994], [2.127, 9.4, 11.078], [4.276, 1.748, 12.734], [3.032, 5.545, 5.386], [8.821, 7.913, 5.687], [7.364, 7.682, 6.355], [7.902, 3.769, 6.54], [7.966, 7.303, 10.509], [3.011, 2.108, 10.418], [0.332, 0.782, 6.43], [10.494, 8.426, 7.72], [4.171, 2.102, 9.298], [10.331, 9.633, 8.809], [9.469, 2.91, 8.536], [10.369, 3.968, 13.819], [4.723, 3.605, 9.136], [8.008, 9.38, 17.221], [5.184, 0.871, 9.666], [10.488, 4.592, 6.831], [1.016, 7.548, 5.421], [10.051, 3.799, 9.801], [3.54, 8.05, 6.049], [9.413, 3.357, 6.975], [4.488, 8.582, 14.547], [10.18, 1.451, 13.452], [0.295, 0.471, 8.033], [10.207, 2.963, 11.181], [10.304, 8.426, 6.09], [0.696, 6.928, 14.125], [1.853, 0.997, 5.994], [1.062, 6.836, 12.561], [10.2, 6.87, 11.663], [2.865, 1.702, 11.96], [7.897, 2.88, 13.35], [0.243, 2.841, 12.739], [9.912, 2.078, 6.108], [6.963, 6.157, 6.051], [5.098, 5.702, 10.67], [0.943, 4.484, 9.293], [3.625, 4.202, 6.152], [1.872, 6.428, 7.552], [2.158, 0.222, 12.07], [7.633, 8.441, 9.449], [3.571, 9.342, 10.316], [5.855, 4.587, 9.843], [1.817, 8.247, 12.132], [3.558, 1.579, 7.922], [3.666, 2.724, 5.463], [4.85, 10.092, 13.996], [4.926, 9.762, 9.513], [0.91, 9.484, 10.01], [4.324, 0.111, 5.848], [2.386, 6.914, 6.068], [5.187, 4.408, 6.52], [7.48, 7.823, 7.954], [8.86, 6.166, 11.192], [4.714, 9.126, 6.392], [2.556, 3.998, 7.376], [9.086, 5.053, 10.044], [7.187, 4.089, 12.53], [4.482, 1.134, 14.269], [1.852, 2.717, 12.665], [6.7, 4.818, 6.897], [1.29, 4.928, 7.788], [6.739, 3.711, 10.97], [8.819, 9.579, 9.384], [6.378, 5.812, 22.549], [1.128, 8.566, 20.789], [2.496, 3.101, 16.182], [1.12, 5.838, 20.597], [2.998, 8.802, 15.293], [1.315, 4.732, 16.617], [5.607, 1.976, 15.047], [4.632, 8.568, 20.777], [4.631, 0.592, 20.592], [6.379, 0.562, 22.545], [10.012, 9.3, 15.229], [2.876, 5.813, 22.543], [9.881, 9.686, 21.086], [8.126, 1.849, 22.182], [6.327, 5.184, 16.599], [8.127, 7.098, 22.179], [4.614, 0.912, 18.508], [8.275, 1.355, 16.325], [9.408, 6.714, 16.943], [4.628, 1.85, 22.176], [4.627, 3.316, 20.786], [8.044, 0.761, 18.257], [4.248, 7.312, 17.81], [9.878, 8.25, 22.614], [1.269, 7.538, 17.796], [0.948, 0.868, 18.494], [6.376, 8.253, 22.601], [4.868, 5.409, 18.28], [4.628, 7.102, 22.17], [6.266, 9.898, 19.018], [6.376, 3.003, 22.61], [3.058, 1.344, 15.042], [1.124, 3.313, 20.786], [9.875, 5.808, 22.549], [8.134, 8.562, 20.789], [9.934, 8.697, 17.054], [9.873, 4.432, 21.079], [9.875, 3.001, 22.607], [6.856, 6.928, 18.328], [9.835, 4.812, 18.916], [8.02, 5.352, 17.889], [2.875, 4.434, 21.079], [9.971, 9.799, 18.894], [2.881, 8.252, 22.6], [5.418, 3.933, 15.346], [9.881, 0.56, 22.558], [1.094, 5.656, 18.416], [2.878, 4.906, 18.976], [2.876, 3.002, 22.606], [2.881, 9.685, 21.075], [8.134, 0.587, 20.601], [4.629, 5.838, 20.594], [8.84, 4.272, 16.14], [1.126, 1.849, 22.178], [2.882, 0.561, 22.543], [4.247, 3.834, 17.083], [6.32, 1.812, 18.253], [4.587, 10.011, 17.12], [9.29, 2.542, 15.24], [6.378, 4.434, 21.08], [8.124, 3.309, 20.786], [1.125, 7.1, 22.178], [9.769, 1.842, 18.536], [6.476, 4.463, 19.028], [8.125, 5.837, 20.597], [2.896, 8.761, 17.344], [5.905, 4.553, 13.417], [2.839, 9.946, 19.023], [1.124, 0.591, 20.597], [2.725, 1.89, 17.95], [6.385, 9.685, 21.075], [6.169, 8.539, 17.428], [1.22, 10.044, 16.961], [5.682, 8.151, 15.545], [3.555, 4.17, 14.686], [0.658, 2.061, 15.924], [4.055, 5.611, 12.604], [4.356, 7.508, 13.386], [10.312, 5.571, 15.292], [8.127, 5.431, 12.429], [1.169, 10.49, 14.75], [7.924, 0.638, 12.674]]}, "structure_after_r2SCAN": {"cell_angstrom": [10.5, 10.5, 28.0], "elements": "O O Si O O O O Si O O O Si O O O Si O Si Si O O O O O O O Si O Si Si O O O Si O O Si O Si O Si O O O O Si O O Si O Si O O O O Si O O Si O O Si Si O O Si Si O Si Si O O O O Hf O O O O O O O O O Hf Hf O Hf Hf O O Hf O Hf O O O Hf O Hf Hf O O O O O O Hf Hf O O O Hf Hf O O Hf O Hf O O Hf O O O Hf O O O O Hf Hf O Hf O O O Hf O O O O Hf Hf O O O O Dy O In O Dy In", "tags": "1000100110000110010010110010011010101111100110011111001110000100111100112212111222122212111221121121212122212211121212112222122111122211211121211111111111", "positions_angstrom": [[6.303, 9.184, 10.04], [10.329, 9.98, 5.612], [3.38, 1.358, 6.315], [6.757, 5.049, 8.508], [1.984, 5.966, 12.26], [6.169, 8.656, 5.811], [4.841, 9.188, 7.994], [2.139, 9.562, 11.036], [4.257, 2.145, 12.422], [3.032, 5.545, 5.386], [8.821, 7.913, 5.687], [7.364, 7.682, 6.355], [7.902, 3.769, 6.54], [7.865, 7.296, 10.544], [2.824, 2.312, 10.24], [0.332, 0.782, 6.43], [10.494, 8.426, 7.72], [4.116, 2.141, 9.278], [10.331, 9.633, 8.809], [9.469, 2.91, 8.536], [10.274, 3.99, 13.88], [4.723, 3.605, 9.136], [7.9, 9.578, 16.715], [5.068, 0.902, 9.745], [10.488, 4.592, 6.831], [1.016, 7.548, 5.421], [10.035, 3.862, 9.741], [3.54, 8.05, 6.049], [9.413, 3.357, 6.975], [4.588, 8.854, 14.008], [10.22, 1.528, 13.414], [0.295, 0.471, 8.033], [10.083, 3.086, 11.166], [10.304, 8.426, 6.09], [0.514, 7.298, 14.117], [1.853, 0.997, 5.994], [0.998, 7.142, 12.578], [10.183, 7.043, 11.624], [2.782, 1.998, 11.787], [7.902, 2.706, 13.072], [0.114, 2.949, 12.692], [9.912, 2.078, 6.108], [6.963, 6.157, 6.051], [5.076, 5.706, 10.594], [0.97, 4.479, 9.301], [3.625, 4.202, 6.152], [1.872, 6.428, 7.552], [2.196, 0.462, 11.937], [7.612, 8.444, 9.449], [3.558, 9.339, 10.318], [5.847, 4.6, 9.78], [1.658, 8.637, 12.271], [3.558, 1.579, 7.922], [3.666, 2.724, 5.463], [4.933, 10.375, 13.443], [4.915, 9.788, 9.506], [0.925, 9.53, 9.998], [4.324, 0.111, 5.848], [2.386, 6.914, 6.068], [5.187, 4.408, 6.52], [7.48, 7.823, 7.954], [8.9, 6.218, 11.122], [4.714, 9.126, 6.392], [2.556, 3.998, 7.376], [9.158, 5.192, 9.912], [7.266, 4.019, 12.336], [4.536, 1.383, 13.869], [1.74, 2.916, 12.591], [6.7, 4.818, 6.897], [1.29, 4.928, 7.788], [6.81, 3.726, 10.806], [8.84, 9.543, 9.428], [6.331, 6.052, 21.989], [1.081, 8.806, 20.228], [2.635, 3.346, 15.824], [1.073, 6.079, 20.037], [3.092, 9.042, 14.758], [1.158, 4.781, 16.181], [5.696, 2.082, 14.72], [4.585, 8.808, 20.217], [4.584, 0.833, 20.032], [6.331, 0.802, 21.984], [9.6, 9.773, 14.547], [2.829, 6.054, 21.983], [9.834, 9.926, 20.526], [8.079, 2.089, 21.621], [6.259, 5.602, 16.2], [8.08, 7.338, 21.619], [4.633, 1.169, 17.981], [8.251, 1.449, 15.769], [9.13, 7.068, 16.488], [4.581, 2.091, 21.615], [4.58, 3.557, 20.226], [7.939, 0.83, 17.868], [4.142, 7.504, 17.165], [9.831, 8.491, 22.053], [1.136, 7.719, 17.219], [1.0, 1.034, 17.81], [6.329, 8.494, 22.04], [4.82, 5.685, 17.838], [4.581, 7.343, 21.61], [6.262, 10.148, 18.477], [6.329, 3.243, 22.05], [3.1, 1.51, 14.639], [1.077, 3.554, 20.226], [9.828, 6.049, 21.989], [8.087, 8.803, 20.228], [9.797, 8.942, 16.459], [9.826, 4.673, 20.519], [9.828, 3.241, 22.046], [6.565, 7.214, 18.089], [9.804, 5.08, 18.406], [7.914, 5.74, 17.694], [2.827, 4.674, 20.519], [9.899, 10.071, 18.26], [2.834, 8.493, 22.04], [5.611, 4.077, 15.137], [9.834, 0.801, 21.998], [1.063, 5.876, 17.924], [2.836, 5.132, 18.403], [2.828, 3.242, 22.046], [2.834, 9.926, 20.515], [8.086, 0.827, 20.041], [4.582, 6.078, 20.033], [8.656, 4.512, 16.025], [1.079, 2.09, 21.618], [2.835, 0.802, 21.982], [4.373, 3.896, 16.769], [6.393, 1.99, 17.68], [4.52, 10.19, 16.662], [9.659, 2.842, 15.697], [6.331, 4.674, 20.52], [8.077, 3.55, 20.226], [1.078, 7.34, 21.617], [9.719, 2.1, 17.682], [6.418, 4.625, 18.503], [8.078, 6.077, 20.037], [2.821, 8.927, 16.803], [6.042, 4.62, 13.209], [2.673, 10.148, 18.424], [1.076, 0.831, 20.037], [2.775, 2.103, 17.593], [6.337, 9.926, 20.515], [6.036, 8.728, 16.934], [1.115, 10.085, 16.301], [5.818, 8.484, 14.985], [3.743, 4.378, 14.416], [0.98, 2.057, 15.853], [4.092, 5.75, 12.502], [4.452, 7.779, 12.865], [10.039, 5.802, 14.999], [8.327, 5.301, 12.345], [1.332, 10.488, 14.15], [8.162, 0.778, 13.83]]}, "notes_on_the_results": {"known_limit": "Where our DFT code holds a lanthanide's 4f shell in the core, it uses pslibrary's PAW files with an added f projector. That projector was set by agreement with VASP, so a repeat in VASP isn't wholly independent. "}, "run_times": ["melt and quench of 2 cells with the learned potential PET-MAD, 64 runs (154 atoms): 1,740 to 5,097 s each on 4 vCPUs (AMD EPYC, Intel Xeon).", "r²SCAN relaxation in our DFT code, 128 runs (154 atoms): 79 to 1,364 s each on 16 vCPUs (AMD EPYC, Intel Xeon).", "HSE06 single point in our DFT code, 4 runs (154 atoms): 399 to 471 s each on 16 vCPUs (AMD EPYC)."]}